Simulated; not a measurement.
{"formula": "TcSbO2F8", "space_group": "P2_1/c", "property": "orbital make-up of the electronic states", "method": {"name": "r²SCAN+rVV10, with Löwdin's projections of the states", "program": "our DFT code", "known_error": "In our tests on 61 crystals, our DFT code and VASP agreed within 0.05 eV on a centre and 1 point on a share nine times in ten, but another choice of orbitals often changes a share by 10 to 60% of itself, and typically moves a centre by 0.1 eV, or by 0.3 for an early metal's d and 0.7 for a metal's p."}, "notes": ["Our DFT code projects the states on free atoms' orbitals, made orthogonal by Löwdin's method, and our own script averages over energy, so counts and shares are approximate.", "A shell's centre is the mean energy of the middle 80% of its filled states, over all its element's atoms, and its marks are the means around their 10% and 90% points. Its count includes its share of the bonds, so a formally empty shell has one too.", "What a shell has below the lowest energy that is counted, as in the 2s bands of N, O and F, is left out, so its count can be short.", "Energies are from the valence-band top, and states are counted down to −12 eV, or −17 for Sb 5s. A shell may have gaps between its marks, so its centre is a mean and needn't be a level. Weight in a distant band can pull a mark far out, and the centre too.", "The shares of the highest filled and the lowest empty state are means over any states that are degenerate with them. Those within 0.3 eV can differ, since a flatter band nearby can outweigh that state.", "The rest of the states lies in shells that aren't named, such as most elements' outer s, or in no orbital, as between the atoms. Most metals' empty p shells aren't projected on, so their neighbours' counts and shares take in part of that weight.", "These states are calculated without spin–orbit coupling, which would split Sb 5p.", "The remaining notes are on the crystal's structure and ground state.", "The gap of a halide in r²SCAN+rVV10 is typically 25 to 35% too narrow, by our tests."], "structure": {"cell": {"a": 7.082, "b": 10.261, "c": 11.381, "beta": 126.04}, "sites": [["Tc", "4e", 0.0022, 0.1725, 0.155], ["Sb", "4e", 0.402, 0.0177, 0.6824], ["O", "4e", 0.053, 0.5259, 0.3144], ["O", "4e", 0.2548, 0.7437, 0.4439], ["F", "4e", 0.0435, 0.1348, 0.0151], ["F", "4e", 0.1296, 0.2507, 0.3292], ["F", "4e", 0.1756, 0.1497, 0.6462], ["F", "4e", 0.1885, 0.6126, 0.1451], ["F", "4e", 0.2825, 0.0186, 0.4859], ["F", "4e", 0.3783, 0.1189, 0.2828], ["F", "4e", 0.3807, 0.6461, 0.7781], ["F", "4e", 0.4765, 0.5148, 0.6203]], "relaxed_in": "r²SCAN+rVV10", "starting_structure": "a measured one from the Crystallography Open Database"}, "values": {"filled_shells": {"Tc 4d": {"electrons_per_atom": 4.1, "centre_eV": -4.35, "lower_mark_eV": -5.1, "upper_mark_eV": -2.7}, "Sb 5s": {"electrons_per_atom": 0.6, "centre_eV": -7.0, "lower_mark_eV": -7.1, "upper_mark_eV": -5.5}, "Sb 5p": {"electrons_per_atom": 0.8, "centre_eV": -3.57, "lower_mark_eV": -5.2, "upper_mark_eV": -1.9}, "O 2p": {"electrons_per_atom": 4.3, "centre_eV": -1.89, "lower_mark_eV": -4.4, "upper_mark_eV": -0.1}, "F 2p": {"electrons_per_atom": 5.5, "centre_eV": -1.74, "lower_mark_eV": -4.4, "upper_mark_eV": -0.4}}, "shares_within_0.3_eV_of_the_valence_band_top_percent": {"F 2p": 60, "O 2p": 39, "the rest": 1}, "shares_within_0.3_eV_of_the_conduction_band_bottom_percent": {"Tc 4d": 51, "O 2p": 34, "F 2p": 13, "the rest": 2}, "shares_of_the_highest_filled_state_percent": {"F 2p": 78, "O 2p": 22, "the rest": 1}, "shares_of_the_lowest_empty_state_percent": {"Tc 4d": 52, "O 2p": 35, "F 2p": 11, "the rest": 2}}, "ground_state": {"method": "r²SCAN+rVV10", "program": "our DFT code", "energy_above_hull_meV_per_atom": 0, "magnetic_order": "none"}, "notes_on_the_results": {"notes": ["The remaining notes are on the crystal's structure and ground state.", "Its volume ends 7% smaller than in the measured structure from which it began. The calculation leaves out thermal and zero-point expansion."]}, "run_times": {"this_property": ["Our DFT code, r²SCAN+rVV10 single point with density of states (48 atoms, 36 k-points, 288-point k-mesh for the density of states): 3.1 min on 16 vCPUs (AMD EPYC)."]}}